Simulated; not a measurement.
{"what": "Decomposition of HBr in the gas", "formula": "HBr", "about": "The first step by which one uncharged molecule falls into two, in the gas, which competes with atomic layer deposition. Routes of several steps, chains of radicals, reactions between molecules and those on surfaces weren't searched, and any of them can be far faster. The molecule is a precursor, a co-reactant or a possible by-product of a cycle that deposits a conductor, and may never have been made. Formulas show which atoms are joined, and no multiple bonds.", "method": {"program": "The DFT code, in Gaussian basis sets, with all electrons and scalar relativity (X2C), but for the values that are marked as in plane waves.", "search": "The learned potential OrbMol-v2 searched each species' shapes, conformers and spins. It also ranked the breaking of every bond outside a ring, and the usual eliminations, in which an atom or group moves through a ring of up to six to another that then leaves. It sought the saddles of up to six with low products. DFT followed the loss of each ligand from a metal, and what the potential found likeliest of the rest. Retro-ene steps, those that break two bonds of a ring, and most within one alkyl group weren't searched.", "structures": "The lowest few forms of each low spin, and the saddles, were relaxed in PBE0-D3(BJ), which also gave the harmonic vibrations. That used x2c-TZVPPall on C and H, and the energies' basis on other atoms.", "energies": "Single points on those structures, each with a search for lower electronic states, in x2c-TZVPPall (quadruple zeta from K on) with added diffuse functions, and with no counterpoise correction. Open shells are unrestricted, and so is a singlet where that lowers it. Each species has the spin that is lowest in ωB97M-V, which is the main method, and a saddle has the molecule's. ωB97M(2) is a double hybrid, which can fail badly for a partly filled d shell.", "CCSD(T)": "On restricted Hartree–Fock orbitals, in x2c-TZVPPall, plus MP2's change on going to x2c-QZVPPall with added diffuse functions. Hf to Hg instead have cc-pwCVTZ-PP and cc-pwCVQZ-PP, with core potentials. The valence is correlated, with any shells just under it. It isn't extrapolated to a complete basis.", "plane_waves": "Four functionals that are used on metals' surfaces are shown for comparison, and enter no rate. They are PAW single points on the same structures and spins, with 10 Å or more between periodic images, and cutoffs centred on 510 or 570 eV. RPBE has no dispersion, and optB88-vdW is close kin to rev-vdW-DF2, so their agreement shows little.", "thermal_terms": "An ideal gas of rigid rotors with unscaled harmonic vibrations, in one conformer. The entropy of modes under about 100 cm⁻¹ is damped by Grimme's formula. All the methods share these terms, and the spin–orbit shift.", "charges_and_bond_orders": "Intrinsic charges come from the DFT code's own form of intrinsic atomic orbitals, and bond orders are Wiberg–Mayer indices in similar orbitals.", "rates": "A channel with a saddle has transition-state theory's rate, with no tunnelling. One without is a rough ceiling, as no path was calculated: the equilibrium constant, times the rate at which its products would rejoin at every collision of hard spheres 5 Å across. That ceiling and kT/h cap every channel. A barrier to rejoining, a change of spin or the need to line up can make the real rate lower by powers of ten. Each is then slowed to 100 Pa of N2 by Lindemann and Hinshelwood's formula, with strong collisions and harmonic states. They're forward rates alone, and an error of 10 kJ/mol changes one 8-fold at 300 °C. The shared entropies' error can be tenfold too, and isn't in the spread."}, "check_against_measurements": "On 36 measured main-group bond enthalpies (nearly all to H, halogens or alkyls, and none of them to Ga or In), ωB97M-V is off by a mean of 10 kJ/mol (3.1%), and passes the marks that were set beforehand. Those had too few cases like this molecule's fastest channel to check it. Against 5 measured rates of silanes' and aluminium alkyls' eliminations at high pressure, the rates were off by a mean factor of 18.1 in ωB97M-V, 19.8 in PBE0-D3(BJ) and 86.0 in r²SCAN-D4. As free-energy barriers, in ωB97M-V, 8 differences between them of over 0.2 eV (0.68 on average) were 29% off, and 100% had the right sign. So ωB97M-V missed our pass mark (tenfold, with differences under 50% off and 85% right in sign). No transition metal's rate was checked, nor the slowing at low pressure.", "searched": {"starts_of_the_molecule": 8, "channels_ranked_by_the_learned_potential": 1, "saddles_sought": 0, "saddles_that_it_found": 0}, "channels": [{"reaction": "HBr → Br + H", "how": "a covalent bond breaks", "products_less_the_molecule": {"enthalpy_at_298_K_kJ_per_mol": {"ωB97M-V": 355.1, "PBE0-D3(BJ)": 354.5, "r²SCAN-D4": 361.0, "ωB97M(2)": 360.5, "CCSD(T)": 361.8}, "agreement": "They agree on its sign, and span 7 kJ/mol, or 2% of ωB97M-V's.", "the_same_in_plane_waves": {"rev-vdW-DF2": 369.3, "r²SCAN+rVV10": 360.9, "optB88-vdW": 362.9, "RPBE": 346.8}, "spin–orbit_shift_within_those_kJ_per_mol (only degenerate radicals' and atoms' first-order lowering)": -15.4, "PBE0-D3(BJ)_entropy_at_298_K_and_1_bar_J_per_mol_K": 91}, "ceiling_on_the_forward_rate_at_300_°C": {"log10_per_s_in_100_Pa_of_N2": {"ωB97M-V": -25.1, "PBE0-D3(BJ)": -25.1, "r²SCAN-D4": -25.7, "ωB97M(2)": -25.6, "CCSD(T)": -25.8}, "in_ωB97M-V": {"at_high_pressure": {"log10_per_s": -16.9, "Arrhenius_energy_kJ_per_mol": 356, "log10_of_the_prefactor_per_s": 15.5}, "log10_of_the_share_of_10_Pa_of_this_reactant_that_this_step_alone_would_split_at_equilibrium": -11.7}}}], "these_channels_together": {"conditions": "10 Pa of the vapour in 100 Pa of N2. In ωB97M-V at 300 °C the fastest is HBr → Br + H, which has only a ceiling. It's for single molecules, with no oligomer counted.", "fastest_of_them_at_300_°C": "the same in every method", "log10_of_the_ceiling_on_the_forward_rate_per_s": {"100 °C": {"ωB97M-V": -42.2, "PBE0-D3(BJ)": -42.1, "r²SCAN-D4": -43.0, "ωB97M(2)": -43.0, "CCSD(T)": -43.1}, "200 °C": {"ωB97M-V": -31.9, "PBE0-D3(BJ)": -31.8, "r²SCAN-D4": -32.5, "ωB97M(2)": -32.5, "CCSD(T)": -32.6}, "300 °C": {"ωB97M-V": -25.1, "PBE0-D3(BJ)": -25.1, "r²SCAN-D4": -25.7, "ωB97M(2)": -25.6, "CCSD(T)": -25.8}, "400 °C": {"ωB97M-V": -20.4, "PBE0-D3(BJ)": -20.4, "r²SCAN-D4": -20.9, "ωB97M(2)": -20.8, "CCSD(T)": -20.9}}, "spread_across_methods_in_powers_of_ten": {"100 °C": 1.0, "200 °C": 0.8, "300 °C": 0.7, "400 °C": 0.6}, "°C_at_which_the_ceiling_on_the_forward_rate_reaches_0.01_per_s": {"ωB97M-V": "over 800", "PBE0-D3(BJ)": "over 800", "r²SCAN-D4": "over 800", "ωB97M(2)": "over 800", "CCSD(T)": "over 800"}, "°C_at_which_HBr → Br + H_alone_would_split_1%_of_10_Pa_of_its_reactant_at_equilibrium": {"ωB97M-V": "over 800", "PBE0-D3(BJ)": "over 800", "r²SCAN-D4": "over 800", "ωB97M(2)": "over 800", "CCSD(T)": "over 800"}}, "species": [{"species": "HBr", "spin_in_ωB97M-V": "singlet", "in_PBE0-D3(BJ)": {"bond_lengths_Å": {"Br–H": [1.42]}, "dipole_moment_D": 0.82, "highest_filled_level_eV": -8.75, "orbital_gap_eV": 8.07, "zero_point_energy_kJ_per_mol": 15.9, "entropy_at_298_K_J_per_mol_K": 199, "atoms_Å": "Br 0.000 0.000 0.000; H 1.057 0.935 -0.142"}}, {"species": "Br", "spin_in_ωB97M-V": "doublet"}, {"species": "H", "spin_in_ωB97M-V": "doublet"}], "relaxed_again_in_plane_waves": {"method": "From the same search, relaxed in rev-vdW-DF2 with the spin held, and with vibrations by finite differences. Its entropy is harmonic, at 1 bar, with softer modes raised to 50 cm⁻¹.", "species": [{"species": "HBr", "in_rev-vdW-DF2": {"spin": "singlet", "entropy_at_298_K_J_per_mol_K": 199, "wavenumbers_cm⁻¹_(imaginary_as_negative)": "2537"}}]}, "run_times": ["search over shapes, conformers and spins, with the learned potential OrbMol-v2 (2 atoms): 10 s on 4 vCPUs (AMD EPYC).", "rev-vdW-DF2 relaxations and vibrations in plane waves, in the DFT code (2 atoms): 70 s on 8 vCPUs (AMD EPYC).", "single points in four functionals in plane waves, in the DFT code, 4 runs (1 to 2 atoms): 45 to 257 s each on 8 vCPUs (AMD EPYC).", "PBE0-D3(BJ) relaxations and vibrations, in the DFT code, 3 runs (1 to 2 atoms): 3 to 8 s each on 4 vCPUs (AMD EPYC).", "single points in four functionals, with PBE0's charges and bond orders, in the DFT code, 3 runs (1 to 2 atoms): 4 to 9 s each on 4 vCPUs (AMD EPYC).", "survey of the ways to fall apart, with the learned potential OrbMol-v2 (2 atoms): 29 s on 4 vCPUs (Intel Xeon).", "CCSD(T) in a triple-zeta basis, and MP2 in a quadruple-zeta one, in the DFT code, 3 runs (1 to 2 atoms): 2 to 4 s each on 4 vCPUs (AMD EPYC)."]}